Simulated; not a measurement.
{"formula": "LiCoP3O9", "space_group": "P2_12_12_1", "property": "magnetic ground state among collinear orders", "method": {"name": "r²SCAN+U (U = 2.3 eV on Co)", "program": "dft", "known_error": "On oxides and halides with a U in our tests, it told rightly whether a magnet has a net moment or is an antiferromagnet in 158 of 184, missed measured ordered moments by 0.3 μB on average, and gave an order to 10 of 11 that really have none. Its competing phases and elements may have used any of our builds. Put on one zero, their energies agreed within 0.13 meV per atom in nine of ten, but about one magnetic run in fifty ended in another state."}, "notes": ["The moments are spins alone, and a site's is that within a sphere whose radius is about 0.4 of its atom's shortest bond.", "In our tests on oxides, the gap in r²SCAN with a U missed measured ones by 0.5 eV on average, and was about as often too wide as too narrow."], "caution": "Some of these results are doubtful; see the notes after them.", "values": {"magnetic_order": "ferromagnetic", "kind_of_order_is_decided_in_this_method": false, "net_moment_μB_per_formula_unit": 3.0, "magnetisation_T": 0.23, "site_moments_μB": {"Co": 2.65}}, "structure": {"cell": {"a": 8.365, "b": 8.539, "c": 8.646}, "sites": [["Li", "4a", 0.1516, 0.135, 0.3828], ["Co", "4a", 0.1288, 0.857, 0.1567], ["P", "4a", 0.0288, 0.3199, 0.6829], ["P", "4a", 0.1859, 0.4786, 0.1885], ["P", "4a", 0.2019, 0.8088, 0.5586], ["O", "4a", 0.0399, 0.7724, 0.6521], ["O", "4a", 0.0889, 0.6136, 0.1331], ["O", "4a", 0.1055, 0.8737, 0.9173], ["O", "4a", 0.1205, 0.3824, 0.3188], ["O", "4a", 0.1313, 0.191, 0.6214], ["O", "4a", 0.1392, 0.4638, 0.7349], ["O", "4a", 0.1586, 0.8633, 0.4012], ["O", "4a", 0.1895, 0.0932, 0.1558], ["O", "4a", 0.2254, 0.3646, 0.0459]], "relaxed_in": "r²SCAN+U (U = 2.3 eV on Co)", "starting_structure": "a calculated one from the Materials Project"}, "ground_state": {"method": "r²SCAN+U", "program": "dft", "energy_above_hull_meV_per_atom": 0}, "notes_on_the_results": {"notes": ["The lowest orders that were compared lie within 1 meV per magnetic atom of each other, so in this method the crystal would order only below about 10 K, if at all, unless other pairs of spins couple more strongly.", "The magnetic order is undecided, since the lowest states are too close to rank with confidence. One of them has opposed spins and no net moment, and the values are for another.", "This is the lowest state found from 12 collinear starts. The gap depends on the order: in r²SCAN+U and on the same k-points, another state, with opposed spins and no net moment, has a gap that is 0.12 eV wider.", "The electrons with a U may settle in several states, and this is the lowest that a search found in this cell."]}}